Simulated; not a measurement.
{"formula": "Sr3PdCu", "space_group": "P2_1/m", "property": "relaxed structure and formation energy", "method": {"name": "r²SCAN", "program": "dft", "known_error": "On alloys and other crystals with few anions or none in our tests, it missed measured formation enthalpies by 0.05 eV per atom and volumes by 1.5% on average. Its competing phases and elements may have used any of our builds. Put on one zero, their energies agreed within 0.13 meV per atom in nine of ten, but about one magnetic run in fifty ended in another state."}, "notes": ["A learned potential took the relaxation's first steps, and DFT finished it. No distortion of lower symmetry was looked for, except any that an order of spins or orbitals brings, so the crystal may be unstable against one.", "The hull is built from a list of measured and predicted phases of these elements, in the same method. Most of those were relaxed by a learned potential and then loosely by DFT, which in a few left the potential's cell as it was.", "In our tests the cohesive energies of 22 transition metals missed by 0.4 eV per atom on average, and a compound carries its elements' errors in proportion.", "The states at the Fermi level are averaged over about 0.1 eV.", "A label such as Sr1 counts that element's sites, in the structure's order.", "The formation energy is relative to fcc Sr (ferromagnetic in r²SCAN, unlike the real metal; the moments lower that metal by about 8 meV per Sr atom), fcc Pd (ferromagnetic in r²SCAN, unlike the real metal; the moments lower that metal by about 10 meV per Pd atom) and fcc Cu.", "Our list of phases has no other structure of this formula, so none was compared."], "values": {"formation_energy_eV_per_atom": -0.25, "energy_above_hull_meV_per_atom": 57, "cohesive_energy_eV_per_atom": 2.93, "band_gap_eV": 0.0, "states_at_fermi_level_per_eV_per_atom": 0.59, "unenhanced_sommerfeld_coefficient_mJ_per_K2_per_mol_of_atoms": 1.39, "density_g_per_cm3": 4.31, "volume_Å3_per_atom": 33.33, "magnetic_order": "none", "dimensions_of_bonding": 3, "is_polar": false, "nearest_neighbours_Å": {"Pd–Cu": 2.58, "Sr–Pd": 3.07, "Sr–Cu": 3.13}, "neighbours": {"Sr1": "3 Pd (2 at 3.07 and 1 at 3.45 Å), 2 Cu at 3.25 Å and 8 Sr at 3.92 to 4.22 Å", "Sr2": "3 Cu (2 at 3.13 and 1 at 3.44 Å), 2 Pd at 3.23 Å and 1 Sr at 3.81 Å", "Sr3": "2 Pd at 3.19 Å, 2 Cu at 3.27 Å and 8 Sr at 3.81 to 4.22 Å", "Pd": "1 Cu at 2.58 Å and 7 Sr at 3.07 to 3.45 Å", "Cu": "1 Pd at 2.58 Å and 7 Sr at 3.13 to 3.44 Å"}, "lowest_mixture_of_other_formulas": [{"formula": "SrCu", "space_group": "P6_3/mmc", "share_of_atoms": 0.4, "formation_energy_eV_per_atom": -0.076, "structure_is_from": "the Materials Project"}, {"formula": "Sr7Pd3", "space_group": "Pnma", "share_of_atoms": 0.4, "formation_energy_eV_per_atom": -0.425, "structure_is_by_analogy": true}, {"formula": "Sr3Pd2", "space_group": "R-3", "share_of_atoms": 0.2, "formation_energy_eV_per_atom": -0.538, "structure_is_by_analogy": true}], "energy_above_that_mixture_meV_per_atom": 57}, "structure": {"cell": {"a": 7.345, "b": 4.217, "c": 11.051, "beta": 103.15}, "sites": [["Sr", "2e", 0.2277, 0.25, 0.0699], ["Sr", "2e", 0.2609, 0.25, 0.4331], ["Sr", "2e", 0.7556, 0.25, 0.2466], ["Pd", "2e", 0.9296, 0.25, 0.7791], ["Cu", "2e", 0.5691, 0.25, 0.7186]], "relaxed_in": "r²SCAN", "before_relaxation": {"source": "a calculated one from the Alexandria database", "space_group": "P2_1/m", "cell": {"a": 7.328, "b": 4.24, "c": 10.973, "beta": 101.03}, "sites": [["Sr", "2e", 0.2304, 0.25, 0.0662], ["Sr", "2e", 0.2599, 0.25, 0.4334], ["Sr", "2e", 0.7576, 0.25, 0.2481], ["Pd", "2e", 0.9306, 0.25, 0.7768], ["Cu", "2e", 0.5656, 0.25, 0.7237]]}}, "notes_on_the_results": {"notes": ["No lower state came from starting with parallel or opposed spins."]}, "run_times": {"relaxation_and_ground_state": ["The learned potential PET-MAD, first guess at the structure, which DFT may not use (10 atoms): 11 s on 4 vCPUs (AMD EPYC).", "r²SCAN single point, 2 runs (10 atoms): 15 s (100 k-points, light settings) and 24 s (30 k-points, spin-polarised) on 4 vCPUs (AMD EPYC).", "r²SCAN single point, 11 runs (10 atoms): from 11 s to 34 s (both of those: 100 k-points, spin-polarised, light settings) on 16 vCPUs, summing to 3.0 min.", "r²SCAN relaxation (10 atoms, 120 k-points, 5 steps): 14 s on 16 vCPUs (AMD EPYC).", "r²SCAN single point with band energies (10 atoms, 144 k-points, bands at 218 k-points): 17 s on 16 vCPUs (AMD EPYC).", "Together these used 59 vCPU-minutes."]}}